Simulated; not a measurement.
{"film": "amorphous InGaZnO₄ of low density (5.53 g/cm³)", "defect": "two H in an oxygen vacancy", "method": "Plane-wave PAW DFT in VASP 6.6.1, with the potentials In_d, Ga_d_GW, Zn, O and H, at 450 eV, in a periodic amorphous cell of about 72 metal atoms, made self-consistent at the one k-point (¼, ¼, ¼). Each run begins with a rough one in PBEsol, which in a charged cell gives a BRMIX warning, as it starts from neutral atoms. Every run is a single point at a structure that r²SCAN relaxed in our DFT code, in a cell that a learned potential had quenched. A defect's structure is a minimum from a search about one site. It needn't be the lowest there, nor its charge the stable one. The cell has one defect for about 100 O, and a uniform background cancels any charge. Its O are matched to the perfect film's by the least movement, which also names any vacant site, and a distance from the defect is from the nearest of that site and its H. r²SCAN and LAK are meta-GGAs, and HSE06 is a screened hybrid. A shift is a core electron's binding energy, as XPS sees it, less its element's mean in the perfect cell. An initial-state shift has no hole, and is that of the depth of r²SCAN's 1s level, for the metals too. A shift with the hole comes from the cost in total energy of taking an electron from one atom's O 1s, In 3d, Ga 2p or Zn 2p shell and out of the cell, while the valence electrons relax, without spin, and the atoms and the other core electrons are held. That cost less the 1s level's depth is set against its mean over eight O, or two atoms of that metal, drawn at random from the perfect cell, and the difference is added to the initial-state shift. A defect's cell is aligned with the perfect one on the levels of the half of the atoms that lie furthest from the defect. The atoms described are any hydroxyl's O, the nearest metal to any H on metal and, where electrons are trapped, the nearby metal or pair of metals whose spheres gain most s electrons in r²SCAN. Beside an H, those must also match the metals that hold the electrons in our DFT code. If that leaves no O or no metal, the most changed one is added, which is that within 4 Å whose 1s level the defect moves most, up or down. In, Ga and Zn count as bonded to O within 2.65, 2.35 and 2.5 Å, and to H within 2.45, 2.2 and 2.25, and H to O within 1.3. Sites with no such form, which can be most of them, give no value. Two sites that lead to one form count once, and a quantity is over those that have it in all its methods.", "film's_making": "The film is modelled by 8 cubic, periodic and stoichiometric cells of 168 atoms, with no surface and no hydrogen of their own. A learned potential cooled each from a melt, at 10 K/ps from 1,900 to 700 K, in a swollen box that it then released, which left it less dense, with wider voids. r²SCAN relaxed the cells to zero pressure, though a cube keeps a shear stress of about 1 GPa, and aged them: it put a vacancy (neutral, and +2) or a proton at each O, or a hydride beside each metal atom, relaxed, undid that and relaxed again, and kept any form that was over 0.04 eV lower with no O–O or metal–metal bond. A wider search can still find lower ones. A sputtered or ALD film isn't made so, and its structure may differ.", "known_errors": "An initial-state shift can have the wrong sign beside a defect: in our first 450 or so defects, r²SCAN's hole added 0.4 to 1.0 eV at a hydroxyl, and took 0.3 to 1.0 eV from a metal with trapped electrons, 0.2 ± 0.1 from a hydride's metal and 0.1 ± 0.2 from an O beside a vacancy. Beside a charged defect that was alone, with no free carriers, the shifts would be roughly 0.2 eV higher for each positive charge and lower for each negative one, which can be 100% of them, and that isn't added. The few drawn atoms leave the zero of the shifts with a hole unsure by about 0.04 eV, or 8% of a shift of 0.5 eV. In five defects' cells, a cutoff of 600 eV or four k-points moved r²SCAN's shifts by at most 0.01 eV, or 2% of their mean size. Between gases, such shifts were within about 5% of those of PySCF with all electrons, though each metal had only two or three gases. No larger cell was tried, and no second code has repeated a film.", "lab_check": "Against hydroxyls' measured O 1s shifts in eight crystalline hydroxides and oxyhydroxides, r²SCAN's were 14% (0.16 eV) off on average, mostly too small, which passes our bar of 25%. LAK's and HSE06's were 12% off. In amorphous InGaZnO₄, ZnGa₂O₄ and ZnAl₂O₄, seven separations of O 1s from a metal's line, less the same in that metal's own oxide, were 92% (0.23 eV) off in r²SCAN, which misses that bar, though the sources themselves scatter by 0.1 to 0.3 eV. The shifts of metal–metal bonds in GaSe and InSe had the right sign and were 33% too small, but are too few for a test. No shift at a vacancy or a hydride was checked.", "summary_of": "XPS shifts", "density_g/cm³": 5.53, "cells": 8, "the Ga 2p shift of the nearest metal to an H on metal at charge +2, with the hole, in eV": {"values": 4, "how_many_of_those_are_of_a_form_that": {"leaves a lasting rearrangement of the film": 1}, "mean": {"r²SCAN": 0.25, "LAK": 0.25, "HSE06": 0.26}, "standard_deviation": {"r²SCAN": 0.27, "LAK": 0.27, "HSE06": 0.28}, "least": {"r²SCAN": -0.03, "LAK": -0.06, "HSE06": -0.01}, "most": {"r²SCAN": 0.57, "LAK": 0.56, "HSE06": 0.6}}, "the Ga 2p shift of the nearest metal to an H on metal at charge 0, with the hole, in eV": {"values": 6, "how_many_of_those_are_of_a_form_that": {"leaves a lasting rearrangement of the film": 2}, "mean": {"r²SCAN": -0.05, "LAK": -0.05, "HSE06": -0.05}, "standard_deviation": {"r²SCAN": 0.28, "LAK": 0.29, "HSE06": 0.29}, "least": {"r²SCAN": -0.4, "LAK": -0.44, "HSE06": -0.4}, "most": {"r²SCAN": 0.45, "LAK": 0.45, "HSE06": 0.48}}, "the In 3d shift of the nearest metal to an H on metal at charge 0, with the hole, in eV": {"values": 6, "how_many_of_those_are_of_a_form_that": {"relaxes to another structure in HSE06": 2}, "mean": {"r²SCAN": 0.05, "LAK": 0.06, "HSE06": 0.03}, "standard_deviation": {"r²SCAN": 0.14, "LAK": 0.13, "HSE06": 0.17}, "least": {"r²SCAN": -0.2, "LAK": -0.18, "HSE06": -0.24}, "most": {"r²SCAN": 0.19, "LAK": 0.18, "HSE06": 0.2}}, "the O 1s shift of a hydroxyl's O at charge +2, with the hole, in eV": {"values": 8, "how_many_of_those_are_of_a_form_that": {"leaves a lasting rearrangement of the film": 1}, "mean": {"r²SCAN": 1.76, "LAK": 1.9, "HSE06": 1.79}, "standard_deviation": {"r²SCAN": 0.39, "LAK": 0.39, "HSE06": 0.39}, "least": {"r²SCAN": 1.07, "LAK": 1.21, "HSE06": 1.11}, "most": {"r²SCAN": 2.36, "LAK": 2.49, "HSE06": 2.39}}, "the O 1s shift of the most changed O within 4 Å at charge 0, with the hole, in eV": {"values": 8, "how_many_of_those_are_of_a_form_that": {"leaves a lasting rearrangement of the film": 2, "relaxes to another structure in HSE06": 1}, "mean": {"r²SCAN": -0.34, "LAK": -0.35, "HSE06": -0.35}, "standard_deviation": {"r²SCAN": 0.3, "LAK": 0.31, "HSE06": 0.31}, "least": {"r²SCAN": -0.9, "LAK": -0.94, "HSE06": -0.94}, "most": {"r²SCAN": 0.12, "LAK": 0.12, "HSE06": 0.1}}, "the Zn 2p shift of the nearest metal to an H on metal at charge 0, with the hole, in eV": {"values": 4, "how_many_of_those_are_of_a_form_that": {"leaves a lasting rearrangement of the film": 2}, "mean": {"r²SCAN": 0.13, "LAK": 0.1, "HSE06": 0.13}, "standard_deviation": {"r²SCAN": 0.25, "LAK": 0.27, "HSE06": 0.24}, "least": {"r²SCAN": -0.1, "LAK": -0.15, "HSE06": -0.12}, "most": {"r²SCAN": 0.49, "LAK": 0.48, "HSE06": 0.46}}, "the change from the perfect film in the mean initial-state shift of the O other than a hydroxyl's within 4 Å of the defect at charge +2, in eV": {"values": 8, "how_many_of_those_are_of_a_form_that": {"leaves a lasting rearrangement of the film": 1}, "mean": {"r²SCAN": 0.21}, "standard_deviation": {"r²SCAN": 0.06}, "least": {"r²SCAN": 0.13}, "most": {"r²SCAN": 0.29}}, "the change from the perfect film in the mean initial-state shift of the O within 4 Å of the defect at charge 0, in eV": {"values": 8, "how_many_of_those_are_of_a_form_that": {"leaves a lasting rearrangement of the film": 2, "relaxes to another structure in HSE06": 1}, "mean": {"r²SCAN": -0.05}, "standard_deviation": {"r²SCAN": 0.05}, "least": {"r²SCAN": -0.1}, "most": {"r²SCAN": 0.06}}, "the change from the perfect film in the number of the cell's O other than a hydroxyl's with an initial-state shift of over +0.8 eV at charge +2": {"values": 8, "how_many_of_those_are_of_a_form_that": {"leaves a lasting rearrangement of the film": 1}, "mean": {"r²SCAN": 1.0}, "standard_deviation": {"r²SCAN": 2.07}, "least": {"r²SCAN": -2.0}, "most": {"r²SCAN": 4.0}}, "the change from the perfect film in the number of the cell's O with an initial-state shift of over +0.8 eV at charge 0": {"values": 8, "how_many_of_those_are_of_a_form_that": {"leaves a lasting rearrangement of the film": 2, "relaxes to another structure in HSE06": 1}, "mean": {"r²SCAN": 0.0}, "standard_deviation": {"r²SCAN": 1.6}, "least": {"r²SCAN": -2.0}, "most": {"r²SCAN": 3.0}}}